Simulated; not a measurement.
{"formula": "Rb3CrH6", "space_group": "Fm-3m", "property": "relaxed structure and formation energy", "method": {"name": "r²SCAN", "program": "dft", "known_error": "On compounds other than oxides and halides in our tests, it missed measured formation enthalpies by 0.06 eV per atom and volumes by 1.6% on average. Its competing phases and elements may have used any of our builds. Put on one zero, their energies agreed within 0.13 meV per atom in nine of ten, but about one magnetic run in fifty ended in another state."}, "notes": ["A learned potential took the relaxation's first steps, and DFT finished it. No distortion of lower symmetry was looked for, except any that an order of spins or orbitals brings, so the crystal may be unstable against one.", "The hull is built from a list of measured and predicted phases of these elements, in the same method. Most of those were relaxed by a learned potential and then loosely by DFT, which in a few left the potential's cell as it was.", "In our tests the cohesive energies of 22 transition metals missed by 0.4 eV per atom on average, and a compound carries its elements' errors in proportion.", "The formation energy leaves out zero-point energy, which matters with so much hydrogen.", "A label such as Rb1 counts that element's sites, in the structure's order.", "The formation energy is relative to bcc Rb, antiferromagnetic bcc Cr and H₂ molecules.", "Our list of phases has no other structure of this formula, so none was compared.", "Its gap is called direct or indirect in the zone of the magnetic cell, which is twice as large as the crystal's primitive cell and folds its bands.", "r²SCAN can choose the wrong magnetic order, or give one to a crystal that really has none."], "caution": "Some of these results are doubtful; see the notes after them.", "values": {"formation_energy_eV_per_atom": -0.279, "energy_above_hull_meV_per_atom": 0, "cohesive_energy_eV_per_atom": 2.25, "band_gap_eV": 3.21, "gap_is_direct": true, "least_direct_gap_eV": 3.21, "density_g_per_cm3": 3.04, "volume_Å3_per_atom": 17.2, "magnetic_order": "antiferromagnetic", "kind_of_order_is_decided_in_this_method": true, "net_moment_μB_per_formula_unit": 0.0, "dimensions_of_bonding": 3, "is_polar": false, "nearest_neighbours_Å": {"Cr–H": 1.74, "Rb–H": 2.67}, "neighbours": {"Rb1": "6 H at 2.67 Å [RbH₆ octahedron]", "Rb2": "12 H at 3.16 Å [distorted RbH₁₂ cuboctahedron]", "Cr": "6 H at 1.74 Å [CrH₆ octahedron]", "H": "1 Cr at 1.74 Å and 5 Rb (1 at 2.67 and 4 at 3.16 Å)"}, "shortest_distances_of_other_pairs_Å": {"Rb–Rb": 3.82, "Rb–Cr": 3.82}, "lowest_mixture_of_other_formulas": [{"formula": "Rb2CrH5", "space_group": "P4/mmm", "share_of_atoms": 0.8, "formation_energy_eV_per_atom": -0.24, "structure_is_from": "Alexandria"}, {"formula": "RbH", "space_group": "Fm-3m", "share_of_atoms": 0.2, "formation_energy_eV_per_atom": -0.257, "structure_is_from": "the Materials Project"}], "energy_above_that_mixture_meV_per_atom": -36}, "structure": {"cell": {"a": 8.828}, "sites": [["Rb", "4a", 0, 0, 0], ["Rb", "8c", 0.25, 0.25, 0.25], ["Cr", "4b", 0.5, 0.5, 0.5], ["H", "24e", 0.3026, 0, 0]], "relaxed_in": "r²SCAN", "before_relaxation": {"source": "a calculated one from the Alexandria database", "space_group": "Fm-3m", "cell": {"a": 8.832}, "sites": [["Rb", "4a", 0, 0, 0], ["Rb", "8c", 0.25, 0.25, 0.25], ["Cr", "4b", 0.5, 0.5, 0.5], ["H", "24e", 0.3024, 0, 0]]}}, "notes_on_the_results": {"notes": ["The relaxed crystal is itself among the listed phases, one from Alexandria.", "Without a U, the gap in r²SCAN of a compound with moments on an open d shell can be several times too narrow."]}, "run_times": {"relaxation_and_ground_state": ["The learned potential PET-OMat, first guess at the structure, which DFT may not use (10 atoms): 7 s on 4 vCPUs (AMD EPYC).", "r²SCAN single point, 6 runs: from 4 s (10 atoms, 4×4×4 k-mesh, light settings) to 18 s (20 atoms, 32 k-points, spin-polarised, light settings) on 4 vCPUs (Intel Xeon), summing to 56 s.", "r²SCAN single point (20 atoms, 108 k-points, spin-polarised): 6 s on 16 vCPUs (AMD EPYC).", "r²SCAN relaxation (10 atoms, 4×4×4 k-mesh, spin-polarised, 5 steps): 9 s on 4 vCPUs (Intel Xeon).", "r²SCAN single point with band energies, 2 runs (20 atoms, 108 k-points, spin-polarised): 7 s (bands at 40 k-points) and 10 s (bands at 42 k-points) on 16 vCPUs (AMD EPYC).", "Together these used 11 vCPU-minutes."]}}